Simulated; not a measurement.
{"series": "Ions by the loss of Cl from MoClL2 (L neutral), in the gas", "what_changes": "the ligand L", "about": "These values are gathered from the members' own records, and the series may have further members that aren't given here. A pair of members is compared in the methods that have both. The methods disagree on it if two put it in opposite orders, each by more than any stated margin, and it's otherwise too close to tell if one is within that margin. Signs are counted likewise. A percentage is null where the mean size is within the margin. Agreement between methods doesn't show that they're right.", "quantities": [{"quantity": "the threshold at 0 K of dissociative attachment, with the electron on what is lost, in eV", "methods_and_checks": ["A threshold is the least energy that an electron has to bring for the parts at rest, with no barrier or resonance calculated, and a negative one means that the step gives out energy. Single points in PySCF, in a triple-zeta basis with diffuse functions (quadruple zeta for CCSD(T)), on ωB97X-D3(BJ) structures, with a shared spin–orbit shift and, unless the value is vertical, zero-point energy. A member may never have been made. Each ion has the lowest form that any start reached. Other isomers weren't searched for, and may lie lower. Thresholds of attachment aren't checked against measurements."], "members": [{"member": "e⁻ + MoCl(CO)2 → Mo(CO)2 + Cl⁻ (L = CO, carbonyl)", "note": "The methods disagree on the spin of MoCl(CO)2: the doublet is lower in B2GP-PLYP-D3(BJ), by up to 0.02 eV. The relaxed MoCl(CO)2 is taken as the quartet in every method. The singlet of Mo(CO)2 lies too close to its triplet to be sure of its spin.", "ωB97M-V": 0.88, "PBE0-D3(BJ)": 0.79, "r²SCAN-D4": 0.74, "B2GP-PLYP-D3(BJ)": 0.66, "CCSD(T)": 0.78}, {"member": "e⁻ + MoCl(PMe3)2 → Mo(PMe3)2 + Cl⁻ (L = PMe3, trimethylphosphine)", "ωB97M-V": 1.3, "PBE0-D3(BJ)": 1.6, "r²SCAN-D4": 1.66, "B2GP-PLYP-D3(BJ)": 1.55}, {"member": "e⁻ + MoCl(NCMe)2 → Mo(NCMe)2 + Cl⁻ (L = NCMe, acetonitrile)", "note": "MoCl(NCMe)2 has 2 further Mo–C contacts at a bonding distance (1.99 Å). Mo(NCMe)2 has 2 further Mo–C contacts at a bonding distance (2.01 Å).", "ωB97M-V": 1.03, "PBE0-D3(BJ)": 1.12, "r²SCAN-D4": 1.17, "B2GP-PLYP-D3(BJ)": 1.28, "CCSD(T)": 1.14}], "agreement": {"margin": 0.05, "all methods": {"on_each_member's_sign": {"agree": 3, "disagree": 0}, "on_each_pair's_order": {"agree": 3, "disagree": 0}}, "PBE0-D3(BJ) against ωB97M-V": {"on_each_member's_sign": {"agree": 3, "disagree": 0}, "on_each_pair's_order": {"agree": 3, "disagree": 0}, "mean_difference": 0.1, "mean_absolute_difference_as_percent_of_the_mean_size": 15.0, "mean_absolute_difference_in_changes_between_members_as_percent_of_their_mean_size": 92.9}, "r²SCAN-D4 against ωB97M-V": {"on_each_member's_sign": {"agree": 3, "disagree": 0}, "on_each_pair's_order": {"agree": 3, "disagree": 0}, "mean_difference": 0.12, "mean_absolute_difference_as_percent_of_the_mean_size": 19.9, "mean_absolute_difference_in_changes_between_members_as_percent_of_their_mean_size": 119.0}, "B2GP-PLYP-D3(BJ) against ωB97M-V": {"on_each_member's_sign": {"agree": 3, "disagree": 0}, "on_each_pair's_order": {"agree": 3, "disagree": 0}, "mean_difference": 0.0933, "mean_absolute_difference_as_percent_of_the_mean_size": 22.4, "mean_absolute_difference_in_changes_between_members_as_percent_of_their_mean_size": 111.9}, "CCSD(T) against ωB97M-V": {"on_each_member's_sign": {"agree": 2, "disagree": 0}, "on_each_pair's_order": {"agree": 1, "disagree": 0}, "mean_difference": 0.005, "mean_absolute_difference_as_percent_of_the_mean_size": 11.0, "mean_absolute_difference_in_changes_between_members_as_percent_of_their_mean_size": 140.0}}}, {"quantity": "the threshold at 0 K of dissociative ionisation, in eV", "methods_and_checks": ["A threshold is the least energy that an electron has to bring for the parts at rest, with no barrier or resonance calculated, and a negative one means that the step gives out energy. Single points in PySCF, in a triple-zeta basis with diffuse functions (quadruple zeta for CCSD(T)), on ωB97X-D3(BJ) structures, with a shared spin–orbit shift and, unless the value is vertical, zero-point energy. A member may never have been made. Each ion has the lowest form that any start reached. Other isomers weren't searched for, and may lie lower. The check that follows covers only the members that are marked as within it. On 16 measured thresholds of dissociative ionisation (of halomethanes, three hydrides and three carbonyls), ωB97M-V is off by a mean of 0.25 eV (2.1%), which passes the limit of 3% that was set beforehand, as do its trends."], "members": [{"member": "e⁻ + MoCl(CO)2 → Mo(CO)2⁺ + Cl + 2 e⁻ (L = CO, carbonyl)", "note": "The methods disagree on the spin of MoCl(CO)2: the doublet is lower in B2GP-PLYP-D3(BJ), by up to 0.02 eV. The relaxed MoCl(CO)2 is taken as the quartet in every method. CCSD(T) is unsure, since its triples move it by 0.63 eV for this value.", "ωB97M-V": 11.09, "PBE0-D3(BJ)": 11.38, "r²SCAN-D4": 11.64, "B2GP-PLYP-D3(BJ)": 11.29, "CCSD(T)": 11.11}, {"member": "e⁻ + MoCl(PMe3)2 → Mo(PMe3)2⁺ + Cl + 2 e⁻ (L = PMe3, trimethylphosphine)", "ωB97M-V": 8.92, "PBE0-D3(BJ)": 8.82, "r²SCAN-D4": 8.93, "B2GP-PLYP-D3(BJ)": 8.99}, {"member": "e⁻ + MoCl(NCMe)2 → Mo(NCMe)2⁺ (rearranged) + Cl + 2 e⁻ (L = NCMe, acetonitrile)", "note": "MoCl(NCMe)2 has 2 further Mo–C contacts at a bonding distance (1.99 Å). Mo(NCMe)2⁺ has 2 stretched or broken Mo–C bonds (3.30 Å). So this value isn't comparable with an intact ion's. CCSD(T) is unsure, since its triples move it by 1.01 eV for this value.", "ωB97M-V": 9.73, "PBE0-D3(BJ)": 9.95, "r²SCAN-D4": 10.22, "B2GP-PLYP-D3(BJ)": 10.1, "CCSD(T)": 9.98}], "agreement": {"margin": 0.05, "all methods": {"on_each_member's_sign": {"agree": 3, "disagree": 0}, "on_each_pair's_order": {"agree": 3, "disagree": 0}}, "PBE0-D3(BJ) against ωB97M-V": {"on_each_member's_sign": {"agree": 3, "disagree": 0}, "on_each_pair's_order": {"agree": 3, "disagree": 0}, "mean_difference": 0.137, "mean_absolute_difference_as_percent_of_the_mean_size": 2.1, "mean_absolute_difference_in_changes_between_members_as_percent_of_their_mean_size": 18.0}, "r²SCAN-D4 against ωB97M-V": {"on_each_member's_sign": {"agree": 3, "disagree": 0}, "on_each_pair's_order": {"agree": 3, "disagree": 0}, "mean_difference": 0.35, "mean_absolute_difference_as_percent_of_the_mean_size": 3.5, "mean_absolute_difference_in_changes_between_members_as_percent_of_their_mean_size": 24.9}, "B2GP-PLYP-D3(BJ) against ωB97M-V": {"on_each_member's_sign": {"agree": 3, "disagree": 0}, "on_each_pair's_order": {"agree": 3, "disagree": 0}, "mean_difference": 0.213, "mean_absolute_difference_as_percent_of_the_mean_size": 2.2, "mean_absolute_difference_in_changes_between_members_as_percent_of_their_mean_size": 13.8}, "CCSD(T) against ωB97M-V": {"on_each_member's_sign": {"agree": 2, "disagree": 0}, "on_each_pair's_order": {"agree": 1, "disagree": 0}, "mean_difference": 0.135, "mean_absolute_difference_as_percent_of_the_mean_size": 1.3, "mean_absolute_difference_in_changes_between_members_as_percent_of_their_mean_size": 16.9}}}, {"quantity": "the threshold at 0 K of dissociative attachment, with the electron on what remains, in eV", "methods_and_checks": ["A threshold is the least energy that an electron has to bring for the parts at rest, with no barrier or resonance calculated, and a negative one means that the step gives out energy. Single points in PySCF, in a triple-zeta basis with diffuse functions (quadruple zeta for CCSD(T)), on ωB97X-D3(BJ) structures, with a shared spin–orbit shift and, unless the value is vertical, zero-point energy. A member may never have been made. Each ion has the lowest form that any start reached. Other isomers weren't searched for, and may lie lower. Thresholds of attachment aren't checked against measurements."], "members": [{"member": "e⁻ + MoCl(CO)2 → Mo(CO)2⁻ + Cl (L = CO, carbonyl)", "note": "The methods disagree on the spin of MoCl(CO)2: the doublet is lower in B2GP-PLYP-D3(BJ), by up to 0.02 eV. The relaxed MoCl(CO)2 is taken as the quartet in every method. ωB97M-V is 0.54 eV from CCSD(T) for this value, so the main value is unsure.", "ωB97M-V": 3.37, "PBE0-D3(BJ)": 3.04, "r²SCAN-D4": 2.93, "B2GP-PLYP-D3(BJ)": 2.82, "CCSD(T)": 2.84}, {"member": "e⁻ + MoCl(PMe3)2 → Mo(PMe3)2⁻ + Cl (L = PMe3, trimethylphosphine)", "note": "The methods disagree on the spin of Mo(PMe3)2⁻: the quartet is lower in B2GP-PLYP-D3(BJ), by up to 0.08 eV. The relaxed Mo(PMe3)2⁻ is taken as the sextet in every method.", "ωB97M-V": 5.27, "PBE0-D3(BJ)": 5.03, "r²SCAN-D4": 4.95, "B2GP-PLYP-D3(BJ)": 5.16}, {"member": "e⁻ + MoCl(NCMe)2 → Mo(NCMe)2⁻ (rearranged) + Cl (L = NCMe, acetonitrile)", "note": "MoCl(NCMe)2 has 2 further Mo–C contacts at a bonding distance (1.99 Å). Mo(NCMe)2⁻ has 1 stretched or broken Mo–N bond (3.36 Å), 1 stretched or broken C–C bond (3.06 Å) and 1 new Mo–C contact at a bonding distance (2.17 Å). So this value isn't comparable with an intact ion's. That form came from a start with a ligand already split, which anions with most other ligands didn't have. The methods disagree on the spin of Mo(NCMe)2⁻: the doublet is lower in B2GP-PLYP-D3(BJ), by up to 0.04 eV. The relaxed Mo(NCMe)2⁻ is taken as the quartet in every method.", "ωB97M-V": 2.53, "PBE0-D3(BJ)": 2.85, "r²SCAN-D4": 2.93, "B2GP-PLYP-D3(BJ)": 2.89, "CCSD(T)": 2.61}], "agreement": {"margin": 0.05, "all methods": {"on_each_member's_sign": {"agree": 3, "disagree": 0}, "on_each_pair's_order": {"agree": 2, "disagree": 1}}, "PBE0-D3(BJ) against ωB97M-V": {"on_each_member's_sign": {"agree": 3, "disagree": 0}, "on_each_pair's_order": {"agree": 3, "disagree": 0}, "mean_difference": -0.0833, "mean_absolute_difference_as_percent_of_the_mean_size": 8.0, "mean_absolute_difference_in_changes_between_members_as_percent_of_their_mean_size": 23.7}, "r²SCAN-D4 against ωB97M-V": {"on_each_member's_sign": {"agree": 3, "disagree": 0}, "on_each_pair's_order": {"agree": 2, "disagree": 0, "too_close_to_tell": 1}, "mean_difference": -0.12, "mean_absolute_difference_as_percent_of_the_mean_size": 10.4, "mean_absolute_difference_in_changes_between_members_as_percent_of_their_mean_size": 30.7}, "B2GP-PLYP-D3(BJ) against ωB97M-V": {"on_each_member's_sign": {"agree": 3, "disagree": 0}, "on_each_pair's_order": {"agree": 2, "disagree": 1}, "mean_difference": -0.1, "mean_absolute_difference_as_percent_of_the_mean_size": 9.1, "mean_absolute_difference_in_changes_between_members_as_percent_of_their_mean_size": 33.2}, "CCSD(T) against ωB97M-V": {"on_each_member's_sign": {"agree": 2, "disagree": 0}, "on_each_pair's_order": {"agree": 1, "disagree": 0}, "mean_difference": -0.225, "mean_absolute_difference_as_percent_of_the_mean_size": 10.3, "mean_absolute_difference_in_changes_between_members_as_percent_of_their_mean_size": 72.6}}}]}